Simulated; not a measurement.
{"formula": "RuRh2Ga3", "space_group": "P-3m1", "property": "electric field gradients and quadrupole couplings", "method": {"name": "r²SCAN", "program": "dft", "known_error": "In our tests on 74 crystals, 83 quadrupole couplings of various elements lay typically 10% from the measured ones, and within 25% four times in five, though small ones can be far off."}, "notes": ["The gradients are for atoms at rest. Vzz is the tensor's principal value of largest size. A coupling is the size of eQVzz/h, for the isotope's tabulated quadrupole moment Q (Stone, IAEA, INDC(NDS)-0833, 2021). A site's number counts its element's sites in the structure's order."], "caution": "Some of these results are doubtful; see the notes after them.", "values": {"sites": {"Ru": {"Vzz_1e21_V_per_m2": -0.32, "asymmetry": 0.0, "isotope": "101Ru", "quadrupole_coupling_size_MHz": 3.56, "highest_NQR_line_MHz": 1.07}, "Rh1": {"Vzz_1e21_V_per_m2": -0.11, "asymmetry": 0.0}, "Rh2": {"Vzz_1e21_V_per_m2": 0.86, "asymmetry": 0.0}, "Rh3": {"Vzz_1e21_V_per_m2": 0.31, "asymmetry": 0.0}, "Ga1": {"Vzz_1e21_V_per_m2": 0.82, "asymmetry": 0.0, "Vzz_axis": "along c (towards a neighbouring Rh)", "isotope": "69Ga", "quadrupole_coupling_size_MHz": 3.4, "highest_NQR_line_MHz": 1.7}, "Ga2": {"Vzz_1e21_V_per_m2": -1.35, "asymmetry": 0.0, "Vzz_axis": "along c (along its bonds to Rh and Ru)", "isotope": "69Ga", "quadrupole_coupling_size_MHz": 5.58, "highest_NQR_line_MHz": 2.79}, "Ga3": {"Vzz_1e21_V_per_m2": 0.72, "asymmetry": 0.0, "Vzz_axis": "along c (along its bonds to Rh and Ru)", "isotope": "69Ga", "quadrupole_coupling_size_MHz": 2.98, "highest_NQR_line_MHz": 1.49}}}, "structure": {"cell": {"a": 4.237, "c": 10.387}, "sites": [["Ru", "2d", "1/3", "2/3", 0.1685], ["Rh", "1a", 0, 0, 0], ["Rh", "1b", 0, 0, 0.5], ["Rh", "2d", "1/3", "2/3", 0.6631], ["Ga", "2c", 0, 0, 0.2482], ["Ga", "2d", "1/3", "2/3", 0.4148], ["Ga", "2d", "1/3", "2/3", 0.9167]], "relaxed_in": "r²SCAN", "starting_structure": "a guess, made by putting other elements into another crystal's structure, and relaxing or resizing it with learned potentials"}, "ground_state": {"method": "r²SCAN", "program": "dft", "energy_above_hull_meV_per_atom": 0, "magnetic_order": "none"}, "notes_on_the_results": {"notes": ["By Löwdin's projections, Ga1's p orbital along the axis of Vzz holds 0.71 electrons, and the two across it 0.72 each on average; Ga2's p orbital along the axis of Vzz holds 0.73 electrons, and the two across it 0.72 each on average; Ga3's p orbital along the axis of Vzz holds 0.71 electrons, and the two across it 0.72 each on average. These counts move charge from anions to cations, so they compare only between sites with like neighbours, and to about 0.03 electron. In our tests an imbalance of under 0.2 electron followed the gradient poorly.", "At Ru, Rh1, Rh2 and Rh3, a coarser mesh of k-points may change the gradient by up to a quarter, or by 0.04 × 10²¹ V/m² where it is small."]}, "run_times": {"this_property": ["r²SCAN single point with electric field gradients (12 atoms, 1,125 k-points): 19 s on 16 vCPUs (Intel Xeon).", "r²SCAN single point with electric field gradients (12 atoms, 576 k-points): 35 s on 4 vCPUs (Intel Xeon).", "r²SCAN single point (12 atoms, 576 k-points): 37 s on 4 vCPUs (Intel Xeon).", "Together these used 9.9 vCPU-minutes."]}}